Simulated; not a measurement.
{"formula": "Y3Mg3Zn2Ga", "space_group": "P-62m", "property": "orbital make-up of the electronic states", "method": {"name": "r²SCAN, with Löwdin's projections of the states", "program": "our DFT code", "known_error": "In our tests on 61 crystals, our DFT code and VASP agreed within 0.05 eV on a centre and 1 point on a share nine times in ten, but another choice of orbitals often changes a share by 10 to 60% of itself, and typically moves a centre by 0.1 eV, or by 0.3 for an early metal's d and 0.7 for a metal's p."}, "notes": ["Our DFT code projects the states on free atoms' orbitals, made orthogonal by Löwdin's method, and our own script averages over energy, so counts and shares are approximate.", "A shell's centre is the mean energy of the middle 80% of its filled states, over all its element's atoms, and its marks are the means around their 10% and 90% points. Its count includes its share of the bonds, so a formally empty shell has one too.", "In our tests against measurement (in arXiv:1505.05245 and arXiv:2007.11150), r²SCAN put the d states of Zn and Cd 1.6 to 3.2 eV too high.", "Energies are from the Fermi level, and states are counted down to −17 eV. A shell may have gaps between its marks, so its centre is a mean and needn't be a level. Weight in a distant band can pull a mark far out, and the centre too.", "Densities of states are of both spins, and are converged to about 5%, except beside narrow peaks and in dips. Those at the Fermi level are averaged over about 0.1 eV, so beside a steep edge they take in its tail.", "The rest of the states lies in shells that aren't named, such as most elements' outer s, or in no orbital, as between the atoms. Most metals' empty p shells aren't projected on, so their neighbours' counts and shares take in part of that weight.", "The d shell of Y is wide enough to take in part of the neighbours' states, so its weight in the filled states and at the Fermi level can be too high."], "structure": {"cell": {"a": 7.391, "c": 4.317}, "sites": [["Y", "3f", 0.4158, 0, 0], ["Mg", "3g", 0.7575, 0, 0.5], ["Zn", "2d", "1/3", "2/3", 0.5], ["Ga", "1a", 0, 0, 0]], "relaxed_in": "r²SCAN", "starting_structure": "a calculated one from the Open Quantum Materials Database"}, "values": {"filled_shells": {"Y 4d": {"electrons_per_atom": 2.4, "centre_eV": -1.44, "lower_mark_eV": -4.5, "upper_mark_eV": -0.2}, "Zn 3d": {"electrons_per_atom": 9.9, "centre_eV": -7.07, "lower_mark_eV": -7.1, "upper_mark_eV": -7.0}, "Ga 4s": {"electrons_per_atom": 1.5, "centre_eV": -6.48, "lower_mark_eV": -7.7, "upper_mark_eV": -2.8}, "Ga 4p": {"electrons_per_atom": 3.4, "centre_eV": -2.04, "lower_mark_eV": -4.2, "upper_mark_eV": -0.5}}, "states_at_the_fermi_level_per_eV_per_atom": 0.63, "mean_states_per_eV_per_atom_in_ranges_from_the_fermi_level": {"−1.5 to 0 eV": 0.66, "−0.3 to 0 eV": 0.69, "0 to 0.3 eV": 0.62, "0 to 1.5 eV": 0.6}, "shares_at_the_fermi_level_percent": {"Y 4d": 66, "Ga 4p": 7, "the rest": 27}, "states_at_the_fermi_level_per_eV_per_atom_of_its_element": {"Y 4d": 1.24, "Zn 3d": 0.012, "Ga 4s": 0.006, "Ga 4p": 0.39}}, "ground_state": {"method": "r²SCAN", "program": "our DFT code", "energy_above_hull_meV_per_atom": 42, "magnetic_order": "none"}, "notes_on_the_results": {"notes": ["Within 1.5 eV of the Fermi level the density of states, per eV and atom and averaged over about 0.1 eV, is highest (0.93) at +1.15 eV. Within 1.5 eV of the Fermi level it is lowest (0.22) at +0.45 eV."]}, "run_times": {"this_property": ["Our DFT code, r²SCAN single point with density of states (9 atoms, 288 k-points, 1,500-point k-mesh for the density of states): 21 s on 16 vCPUs (AMD EPYC)."]}}